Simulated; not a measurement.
{"formula": "HfZr3N2", "space_group": "P-3m1", "property": "magnetic ground state among collinear orders", "method": {"name": "r²SCAN", "program": "dft", "known_error": "On metals with no moment on V to Ni or in an f shell in our tests, it told rightly whether a magnet has a net moment or is an antiferromagnet in 4 of 7, gave moments to 7 of 18 that have no magnetic order, and made weak magnets' moments several times too large. Its competing phases and elements may have used one too. Put on one zero, their energies agreed within 0.13 meV per atom in nine of ten, but about one magnetic run in fifty ended in another state."}, "notes": ["The moments are spins alone, and a site's is that within a sphere whose radius is about 0.4 of its atom's shortest bond.", "The values with spin–orbit coupling rest on a further run, with no atom moved and the spins started along c. All the others leave it out."], "caution": "Some of these results are doubtful; see the notes after them.", "structure": {"cell": {"a": 6.531, "c": 5.241}, "sites": [["Hf", "2d", "1/3", "2/3", 0.233], ["Zr", "6i", 0.1665, 0.8335, 0.7535], ["N", "1a", 0, 0, 0], ["N", "3e", 0.5, 0, 0]], "relaxed_in": "r²SCAN", "starting_structure": "a calculated one from the Alexandria database"}, "values": {"magnetic_order": "ferromagnetic", "kind_of_order_is_decided_in_this_method": false, "net_moment_μB_per_formula_unit": 0.77, "magnetisation_T": 0.092, "site_moments_μB": {"Hf": 0.04, "Zr": 0.06}, "spin_polarisation_at_fermi_level_percent": -20, "with_spin_orbit": {"net_spin_moment_μB_per_formula_unit": 0.71}, "without_it_on_the_same_k_points": {"net_spin_moment_μB_per_formula_unit": 0.74}, "list_of_orders": [{"order": "parallel spins", "energy_meV_per_magnetic_atom": 0}, {"order": "no moments", "energy_meV_per_magnetic_atom": 1.5}]}, "ground_state": {"method": "r²SCAN", "program": "dft", "energy_above_hull_meV_per_atom": 29}, "notes_on_the_results": {"notes": ["By their coarse meshes of k-points, the list's energies can be several meV off.", "The polarisation is averaged over about 0.1 eV, and is negative since it favours the minority spin.", "The magnetic order is undecided, since the lowest states are too close to rank with confidence. One of them has no moments, and the values are for another. The pairs that N bridges at over 140° are Hf–N–Hf at 4.49 Å (180°); and Zr–N–Zr at 4.57 Å (180°). DFT often gives a metal weak moments that the real one lacks, so this one's may not be real.", "This is the lowest state found from seven collinear starts. The list's distances and energies, per Hf or Zr atom, are from rougher runs with fewer k-points, on the structure relaxed from parallel spins. With the two compared states relaxed and with the full k-points, the best other state lies 2.0 meV per Hf or Zr atom higher. Most of the moment lies outside the spheres of the atoms that count as magnetic, so these energies aren't couplings between those atoms' spins."]}}